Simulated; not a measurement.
{"formula": "Li2MnGeCl6", "space_group": "R3", "property": "effective masses", "method": {"name": "r²SCAN+U without spin–orbit coupling or phonons, as the bare bands' conductivity masses, averaged over each edge's carriers at 300 K", "program": "The DFT code and BoltzTraP2 26.3.1", "known_error": "We have no test on magnets, whose masses depend strongly on the functional and the U."}, "notes": ["A carrier's mass is the harmonic mean over directions.", "The distance to the next band is the least at one k-point, among the states within 0.1 eV of the edge.", "The masses are averaged over magnetic domains.", "The moments are held in their order, which a real crystal may have lost at 300 K. Another order, even of nearly the same energy, can halve or double a heavy mass.", "These masses can depend strongly on the U, and with the same U two codes differed by a quarter in one of our tests. Real carriers in such a crystal may hop as small polarons, which are left out.", "The remaining notes are on the crystal's structure and ground state.", "In our tests on five chlorides and bromides, the gap in r²SCAN with a U was up to 1.5 eV too narrow.", "r²SCAN+U can choose the wrong magnetic order, or give one to a crystal that really has none."], "values": {"electron_mass_mₑ": 3.0, "electron_masses_by_direction_mₑ": {"in the ab plane": 3.5, "along c": 2.3}, "electron_density_of_states_mass_mₑ": 6.2, "effective_density_of_conduction_states_at_300_K_per_cm3": 3.9e+20, "distance_to_the_next_conduction_band_of_its_spin_eV": 0.04, "hole_mass_mₑ": 2.1, "hole_masses_by_direction_mₑ": {"in the ab plane": 1.9, "along c": 2.4}, "hole_density_of_states_mass_mₑ": 2.0, "effective_density_of_valence_states_at_300_K_per_cm3": 6.9e+19, "distance_to_the_next_valence_band_of_its_spin_eV": 0.15}, "structure": {"cell": {"a": 6.452, "c": 17.791}, "sites": [["Li", "3a", 0, 0, 0], ["Li", "3a", 0, 0, 0.4974], ["Mn", "3a", 0, 0, 0.6919], ["Ge", "3a", 0, 0, 0.1932], ["Cl", "9b", 0.0136, 0.6994, 0.5986], ["Cl", "9b", 0.012, 0.3452, 0.7618]], "relaxed_in": "r²SCAN+U (U = 1.7 eV on Mn)", "starting_structure": "a calculated one from the Alexandria database"}, "ground_state": {"method": "r²SCAN+U", "program": "dft", "energy_above_hull_meV_per_atom": 48, "magnetic_order": "antiferromagnetic"}, "notes_on_the_results": {"notes": ["The magnetic cell is twice as large as the crystal's primitive cell. That folds the bands, so the next band can be the same one, brought from another wavevector."]}, "run_times": {"this_property": ["r²SCAN+U single point with band energies, 6 runs (20 atoms, 108 k-points, spin-polarised): from 58 s (bands at 1 k-point) to 3.5 min (bands at 320 k-points) on 16 vCPUs, summing to 11 min.", "BoltzTraP2, band interpolation and Boltzmann transport (20 atoms, 14 bands, 582 irreducible k-points): 8 s on 4 vCPUs (AMD EPYC).", "Together these used 3.0 vCPU-hours."]}}